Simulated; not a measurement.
{"formula": "Y5Si2Te2", "space_group": "Cmce", "property": "magnetic ground state among collinear orders", "method": {"name": "r²SCAN+rVV10", "program": "dft", "known_error": "On metals with no moment on V to Ni or in an f shell in our tests, it told rightly whether a magnet has a net moment or is an antiferromagnet in 4 of 7, gave moments to 7 of 18 that have no magnetic order, and made weak magnets' moments several times too large. Its competing phases and elements may have used any of our builds. Put on one zero, their energies agreed within 0.13 meV per atom in nine of ten, but about one magnetic run in fifty ended in another state."}, "notes": ["The moments are spins alone, and a site's is that within a sphere whose radius is about 0.4 of its atom's shortest bond.", "A label such as Y1 counts that element's sites, in the structure's order.", "The values with spin–orbit coupling rest on a further run, with no atom moved and the spins started along c. All the others leave it out.", "r²SCAN+rVV10 can give a metal moments that are too large, or that the real one lacks, and can choose the wrong order."], "caution": "Some of these results are doubtful; see the notes after them.", "values": {"magnetic_order": "ferromagnetic", "kind_of_order_is_decided_in_this_method": true, "net_moment_μB_per_formula_unit": 1.82, "magnetisation_T": 0.092, "site_moments_μB": {"Y1": 0.29, "Y2": 0.13, "Si": -0.04}, "spin_polarisation_at_fermi_level_percent": -12, "with_spin_orbit": {"sizes_of_spin_moments_μB": {"Y": {"from": 0.12, "to": 0.29}}, "net_spin_moment_μB_per_formula_unit": 1.8}, "without_it_on_the_same_k_points": {"sizes_of_spin_moments_μB": {"Y": {"from": 0.12, "to": 0.29}}, "net_spin_moment_μB_per_formula_unit": 1.79}, "list_of_orders": [{"order": "parallel spins", "energy_meV_per_magnetic_atom": 0}, {"order": "spins opposed in half of the Y1–Y1 pairs at 5.51 Å and half at 8.51 Å", "energy_meV_per_magnetic_atom": 12.7}, {"order": "spins opposed in none of the Y1–Y1 pairs at 5.51 Å and half at 8.51 Å", "energy_meV_per_magnetic_atom": 14.2}, {"order": "spins opposed in none of the Y1–Y1 pairs at 5.51 Å and all at 8.51 Å", "energy_meV_per_magnetic_atom": 30}]}, "structure": {"cell": {"a": 15.144, "b": 7.802, "c": 7.782}, "sites": [["Y", "4a", 0, 0, 0], ["Y", "16g", 0.1244, 0.1651, 0.3337], ["Si", "8f", 0, 0.1319, 0.6309], ["Te", "8d", 0.206, 0, 0]], "relaxed_in": "r²SCAN+rVV10", "starting_structure": "a calculated one from the Alexandria database"}, "ground_state": {"method": "r²SCAN+rVV10", "program": "dft", "energy_above_hull_meV_per_atom": 38}, "notes_on_the_results": {"notes": ["By their coarse meshes of k-points, the list's energies can be several meV off.", "The polarisation is averaged over about 0.1 eV, and is negative since it favours the minority spin.", "This is the lowest state found from seven collinear starts. The list's distances and energies, per magnetic atom, are from rougher runs with fewer k-points, on the structure relaxed from parallel spins. With the two compared states relaxed and with the full k-points, the best other state of short period (spins opposed in none of the pairs at 5.51 Å and all at 8.51 Å) lies 21 meV per magnetic atom higher. Most of the moment lies outside the spheres of the atoms that count as magnetic, so these energies aren't couplings between those atoms' spins. An order that turns over less often, as with two layers up and two down, or unevenly, as with one spin in four, lies closer to parallel spins, at +13.4 meV per magnetic atom with the full k-points, but isn't counted as the best other state. At least one more order whose period is longer than the shortest in its direction lies closer too, and isn't counted either. The list leaves out the state without moments, which lies at +39. The atoms that count as magnetic here are 1/5 of the Y."]}}